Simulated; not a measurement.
{"formula": "Pd6CuAg2", "space_group": "Fmmm", "property": "optical response and colour of a metal", "method": {"name": "r²SCAN", "program": "dft", "known_error": "In our tests on 21 metals, its reflectance near 633 nm missed the measured one by 4 percentage points in the median, but by 19 to 28 in copper, TiN and AuAl₂, and in an earlier test by 38 in VN."}, "notes": ["The spectrum is that of independent particles, without local fields or spin–orbit coupling. The free electrons' damping isn't calculated, but taken as 0.1 eV. The transitions between bands are smeared by 0.1 eV, and their lifetimes, which would smooth peaks and dips, are left out.", "A reflectance is a flat surface's at normal incidence, and the colour is that of its mirror reflection in daylight. They and ε are means over polarisations. The film is free-standing and has that mean ε, and the sunlight is AM1.5G. The sphere is far smaller than the wavelength, and a value for a range is a mean over photon energy.", "r²SCAN puts the filled d bands of Ag too high, so any transitions from them begin too low, in a true metal by some tenths of an eV.", "The lowest plasmon is taken as the first energy at which ε₁ rises through zero with an ε₂ under 2, or under 5 if that zero is sharp. The strongest peak of energy loss can lie far higher."], "structure": {"cell": {"a": 3.878, "b": 11.676, "c": 11.97}, "sites": [["Pd", "8i", 0, 0, 0.3345], ["Pd", "16m", 0, 0.1648, 0.1673], ["Cu", "4a", 0, 0, 0], ["Ag", "8h", 0, 0.3373, 0]], "relaxed_in": "r²SCAN", "starting_structure": "a calculated one from the Alexandria database"}, "values": {"unscreened_plasma_energy_of_free_electrons_eV": 5.89, "least_unscreened_plasma_energy_over_polarisations_eV": 5.37, "polarisation_of_plasmon_and_onset": "along a", "lowest_plasmon_eV": 7.19, "interband_onset_eV": null, "reflectance_percent": {"450 nm": 57, "550 nm": 63, "633 nm": 67, "650 nm": 67}, "permittivity_at_633_nm": {"ε1": -11, "ε2": 17}, "interband_ε2": {"0.5 eV": 52, "0.75 eV": 48, "1 eV": 38, "1.25 eV": 27, "1.5 eV": 24, "2 eV": 16, "3 eV": 9.5, "5 eV": 5.1}, "plasmonic_quality_−ε1/ε2_at_633_nm": 0.65, "colour_CIELAB": {"L*": 84, "a*": 0, "b*": 6, "C*": 6}, "sunlight_absorbed_by_an_opaque_piece_percent": 31, "daylight_through_a_10_nm_film_percent": 27, "width_of_hyperbolic_range_eV": 0.0, "absorption_of_a_small_sphere_in_water_um2_per_um3": {"400 to 700 nm": 20, "700 to 1350 nm": 4.1}, "mean_interband_ε2_from_800_to_2500_nm": 37}, "ground_state": {"method": "r²SCAN", "program": "dft", "energy_above_hull_meV_per_atom": 30, "magnetic_order": "none"}, "notes_on_the_results": {"notes": ["The free electrons' plasma energy is 5.89 eV (6.2 along a, 6.1 along b and 5.4 along c). The plasmon is given for light polarised along a, where the crystal conducts best. With the transitions between bands, the lowest plasmon lies at 7.19 eV, where that polarisation's ε₁ rises through zero and ε₂, with the free electrons' part, is 2.0. By axis, the lowest plasmons are: 7.19 eV along a, 7.21 eV along b and 7.35 eV along c.", "For light polarised along a, the ε₂ of the transitions between bands is already over 1 at 0.3 eV, the lowest energy that is looked at, so no onset is given. A clear window, in which it stays under 1 just above the plasmon, is looked for only where the plasmon lies under 5 eV.", "At 633 nm, depending on the polarisation, it reflects 68% along a, 68% along b and 63% along c, a contrast of 5 points.", "The absorption of a small sphere of it in water has no strong, clear peak between 0.5 and 5 eV, but rises to 99 μm² per μm³ by 5 eV. The sphere's plasmon needs ε₁ near −3.5 and a small ε₂.", "From 7.20 eV to 7.35 eV, ε₁ is negative for one polarisation and positive for another. But to count as hyperbolic it has to be larger in size than ε₂ in both, and no such range is 0.05 eV wide. Within that stretch it comes nearest at 7.28 eV, where ε is 0.12 + 1.9i along a, 0.10 + 1.9i along b and −0.11 + 1.9i along c."]}, "run_times": {"this_property": ["r²SCAN single point with independent-particle optics (9 atoms, 648 k-points, 158 bands, k·p interpolation between the k-points): 4.8 min on 4 vCPUs (Intel Xeon)."]}}